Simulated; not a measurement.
{"formula": "CuGaGeTe4", "space_group": "I-4", "property": "orbital make-up of the electronic states", "method": {"name": "r²SCAN+rVV10, with Löwdin's projections of the states", "program": "our DFT code", "known_error": "In our tests on 61 crystals, our DFT code and VASP agreed within 0.05 eV on a centre and 1 point on a share nine times in ten, but another choice of orbitals often changes a share by 10 to 60% of itself, and typically moves a centre by 0.1 eV, or by 0.3 for an early metal's d and 0.7 for a metal's p."}, "notes": ["Our DFT code projects the states on free atoms' orbitals, made orthogonal by Löwdin's method, and our own script averages over energy, so counts and shares are approximate.", "A shell's centre is the mean energy of the middle 80% of its filled states, over all its element's atoms, and its marks are the means around their 10% and 90% points. Its count includes its share of the bonds, so a formally empty shell has one too.", "Energies are from the valence-band top, and states are counted down to −12 eV, or −17 for Ga 4s, Ga 4p, Ge 4s, Ge 4p, Te 5s and Te 5p. A shell may have gaps between its marks, so its centre is a mean and needn't be a level. Weight in a distant band can pull a mark far out, and the centre too.", "The shares of the highest filled and the lowest empty state are means over any states that are degenerate with them. Those within 0.3 eV can differ, since a flatter band nearby can outweigh that state.", "The rest of the states lies in shells that aren't named, such as most elements' outer s, or in no orbital, as between the atoms. Most metals' empty p shells aren't projected on, so their neighbours' counts and shares take in part of that weight.", "These states are calculated without spin–orbit coupling, which would split Te 5p, and could mix or swap the make-up of the band edges.", "The remaining notes are on the crystal's structure and ground state.", "r²SCAN+rVV10 puts Cu's and Ag's filled d levels too high, so such a compound's gap is typically 0.6 to 1.1 eV too narrow, and can close.", "With spin–orbit coupling a gap in r²SCAN+rVV10 is usually too narrow, so it needn't be nearer the real one than the gap without."], "values": {"filled_shells": {"Cu 3d": {"electrons_per_atom": 9.8, "centre_eV": -2.33, "lower_mark_eV": -3.4, "upper_mark_eV": -1.1}, "Ga 4s": {"electrons_per_atom": 1.2, "centre_eV": -7.36, "lower_mark_eV": -12.3, "upper_mark_eV": -4.2}, "Ga 4p": {"electrons_per_atom": 1.9, "centre_eV": null, "lower_mark_eV": null, "upper_mark_eV": -1.6}, "Ge 4s": {"electrons_per_atom": 1.5, "centre_eV": -9.57, "lower_mark_eV": -12.9, "upper_mark_eV": -5.8}, "Ge 4p": {"electrons_per_atom": 2.5, "centre_eV": null, "lower_mark_eV": null, "upper_mark_eV": -1.8}, "Te 5s": {"electrons_per_atom": 1.8, "centre_eV": -11.4, "lower_mark_eV": -12.8, "upper_mark_eV": -6.0}, "Te 5p": {"electrons_per_atom": 4.3, "centre_eV": -2.97, "lower_mark_eV": -5.9, "upper_mark_eV": -0.8}}, "shares_within_0.3_eV_of_the_valence_band_top_percent": {"Te 5p": 75, "Cu 3d": 16, "Ge 4p": 2, "Te 5s": 2, "Ga 4p": 1, "the rest": 3}, "shares_within_0.3_eV_of_the_conduction_band_bottom_percent": {"Te 5p": 59, "Ge 4s": 22, "Cu 3d": 5, "Ga 4p": 4, "Ge 4p": 2, "Te 5s": 1, "the rest": 7}, "shares_of_the_highest_filled_state_percent": {"Te 5p": 78, "Cu 3d": 15, "Te 5s": 1, "Ga 4p": 1, "Ge 4p": 1, "the rest": 3}, "shares_of_the_lowest_empty_state_percent": {"Te 5p": 57, "Ge 4s": 23, "Cu 3d": 7, "Ga 4p": 4, "the rest": 8}}, "structure": {"cell": {"a": 5.891, "c": 11.668}, "sites": [["Cu", "2a", 0, 0, 0], ["Ga", "2c", 0, 0.5, 0.25], ["Ge", "2b", 0, 0, 0.5], ["Te", "8g", 0.2271, 0.2667, 0.868]], "relaxed_in": "r²SCAN+rVV10", "starting_structure": "a calculated one, made by putting other elements into a structure from the Materials Project or the Crystallography Open Database and relaxing it with the learned potential PET-OMat"}, "ground_state": {"method": "r²SCAN+rVV10", "program": "our DFT code", "energy_above_hull_meV_per_atom": 0, "magnetic_order": "none"}, "notes_on_the_results": {"notes": ["Part of Ga 4p lies far down, among the s bands, which pull its lower mark down to −11.9 eV, and can pull its centre too, which comes out at −5.09 eV, so neither is given as a value.", "Part of Ge 4p lies far down, among the s bands, which pull its lower mark down to −11.6 eV, and can pull its centre too, which comes out at −4.83 eV, so neither is given as a value."]}, "run_times": {"this_property": ["Our DFT code, r²SCAN+rVV10 single point with density of states (7 atoms, 6×6×6 k-mesh, 11×11×11 k-mesh for the density of states): 44 s on 16 vCPUs (AMD EPYC)."]}}